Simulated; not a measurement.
{"property": "hyperfine couplings of a paramagnetic defect, as ESR and ENDOR would see them", "host": "wurtzite GaN", "formula": "GaN", "defect": "Al on a site of Ga next to Li on a site of Ga", "symbol": "Al_Ga–Li_Ga", "charge": -1, "spin_S": "1/2", "method": "Every coupling is calculated by DFT, and not measured, in the plane-wave PAW program VASP 6.6.1 (a patched build), with the tensors as in Szász, Hornos, Marsman and Gali (Phys. Rev. B 88, 075202). Each is under its method's name: the screened hybrid HSE06; DD-PBE0, an unscreened hybrid with a share of 1/ε∞ = 0.184 of exact exchange (with ε∞ from r²SCAN in our DFT code); the meta-GGA r²SCAN; or the GGA PBEsol. With less exact exchange a trapped carrier tends to spread further. The cell has 156 sites, on r²SCAN's lattice from our DFT code, with the Γ point alone, a cutoff of 435 eV and the PAW files Al_GW, Ga_d_GW, Li_sv_GW and N. The starting structure and the spin came from an earlier search over sites, shapes and spins, in r²SCAN and HSE06 in our DFT code. HSE06 relaxed it at that spin, aiming at forces under 0.05 eV/Å. Each method was then made self-consistent at that one structure and spin, from HSE06's orbitals. To show the one k-point's error, which is probably smaller in the hybrids, PBEsol was also run on a 2×2×2 Monkhorst–Pack mesh. The contact term includes VASP's perturbative term for the core's polarisation at N, which VASP finds with a GGA's potential in every method. It leaves out the frozen core's polarisation at Al and Ga. The calculation is scalar-relativistic, with no spin–orbit coupling, and so has no g shift and no orbital term. It has no vibrations either. Nuclear spins, moments and abundances are from EasySpin's table, after Stone (IAEA INDC(NDS)-0658 and 0650).", "lab_check": "For nuclei other than transition-metal guests' own, the method passed its check against 73 measured couplings of 45 centres: HSE06's median error in a coupling's size was 7%, with 65 within 30%. DD-PBE0's was 7%, r²SCAN's 10% and PBEsol's 19%. HSE06's median error in 16 measured quadrupole couplings' sizes was 8%, and 58 of 71 centres had the point group of their source's model. Signs weren't checked, and many of the measured values were read from abstracts or from others' tables. Another 8 measured centres have no finished calculation.", "known_error": "In tests in HSE06 on a few centres, the largest coupling of the atom with the most spin changed by up to 7% in a cell twice as large (5 centres, in SiC, AlN, Si₃N₄ and HfO₂), by up to 3% with a higher cutoff and finer grids (9 centres), and by under 1% when relaxed further (10). In the first two of those tests, weaker couplings changed by up to 11% and 6%. All of those were at the Γ point. For five more centres in smaller cells of InGaZnO₄, In₂O₃ and ZnO, three of them at a mean-value point, the higher cutoff and finer grids changed none by over 4%. In narrower gaps the spin reaches further, and the errors are larger: for Se⁺ in Si, in PBEsol, 512 sites on a mesh changed the nearest Si's coupling by about 20%, and a weaker one by over a factor of two. Each PAW file was tested on a few small radicals or free ions, against all-electron X2C in PySCF in the same functional, with the coupling's operator by our own code. Each isotope below has VASP's error in a for the worst test with s-like spin, and for the worst with pure p or d spin, whose a comes from polarisation alone, where there was such a test. Those errors are percentages of the all-electron HSE06 value, and a positive one lies on the side away from zero. With p or d spin, much of r²SCAN's and PBEsol's difference from HSE06 in a is this error in the core's treatment, so b and the atoms' spins compare the functionals more fairly. The field gradients weren't tested in that way. Quadrupole couplings of B, Zn, Ga, Ge and In may be somewhat off. Searching 61 defects again, with three times the random moves, found a lower state at 7 of their 183 stable charges (4%).", "definitions": "Couplings are for H = S·A·I, with the state's whole spin S, and include the sign of the isotope's magnetic moment. The isotropic part a is the contact term. The axial part b is half of the dipolar principal value of largest size, so an axial tensor has a + 2b along its axis and a − b across it. At g = 2, 28.0 MHz splits a line by 1 mT. Vzz is the electric field gradient's principal value of largest size, and η is |Vxx − Vyy|/|Vzz|. In the methods other than HSE06, b and Vzz are from the principal values whose axes lie nearest to HSE06's. An atom's spin is the net spin, in electrons, of all the space that is nearer to it than to any other atom, so a vacancy's is shared among its neighbours. The parts by angular momentum are those within its PAW sphere, which misses much of a diffuse orbital and can take in some of a neighbour's. Places are in Å from the defect's middle. They and the axes are in the Cartesian frame of the primitive cell below. A small v is a vacancy.", "notes": ["The quadrupole coupling of Al may be somewhat too small, through its PAW file.", "The quadrupole coupling of Li may be somewhat too large. "], "structure_in_HSE06": {"in_words": "One Al lies on a 4-fold site of Ga, with 4 N at 1.83 to 1.92 Å. One Li lies on a 4-fold site of Ga, with 4 N at 1.96 to 2.45 Å. Those two atoms are 3.16 Å apart.", "atoms_as_element_x_y_z_spin": ["Al -0.79 -1.36 0.11 0.00", "Li 0.79 1.36 -0.11 0.02", "N -0.87 0.36 -0.50 0.02", "N 0.76 -2.28 -0.49 0.00", "N -2.35 -2.30 -0.48 0.00", "N -0.79 -1.40 2.04 0.00", "N 2.47 0.42 -0.51 0.02", "N 0.80 3.29 -0.51 0.02", "N 0.80 1.37 2.34 0.79"]}, "spin_on_all_atoms_by_element": {"HSE06": {"Al": 0.0, "Ga": -0.02, "Li": 0.02, "N": 1.0}, "DD-PBE0": {"Al": 0.0, "Ga": -0.01, "Li": 0.02, "N": 1.0}, "r²SCAN": {"Al": 0.0, "Ga": -0.02, "Li": 0.01, "N": 1.01}, "PBEsol": {"Al": 0.0, "Ga": 0.0, "Li": 0.01, "N": 0.98}, "PBEsol on the mesh": {"Al": 0.0, "Ga": 0.01, "Li": 0.02, "N": 0.98}}, "isotopes": {"⁷Li": {"I": "3/2", "γ/2π_MHz/T": 16.548, "Q_barn": -0.04, "natural_abundance_percent": 92.41, "tests_on_radicals": {"with s-like spin": {"all_electron_a_in_HSE06_MHz": 385, "VASP's_error_percent": {"HSE06": -5, "r²SCAN": -7, "PBEsol": -4}}}}, "²⁷Al": {"I": "5/2", "γ/2π_MHz/T": 11.103, "Q_barn": 0.1466, "natural_abundance_percent": 100.0, "tests_on_radicals": {"with s-like spin": {"all_electron_a_in_HSE06_MHz": 640, "VASP's_error_percent": {"HSE06": -1, "r²SCAN": -5, "PBEsol": 0}}, "with pure p spin": {"all_electron_a_in_HSE06_MHz": -118, "VASP's_error_percent": {"HSE06": 4, "r²SCAN": 11, "PBEsol": -4}}, "VASP's_error_in_b_in_HSE06_percent": 0}}, "¹⁴N": {"I": "1", "γ/2π_MHz/T": 3.078, "Q_barn": 0.02044, "natural_abundance_percent": 99.632, "tests_on_radicals": {"with s-like spin": {"all_electron_a_in_HSE06_MHz": 127, "VASP's_error_percent": {"HSE06": 2, "r²SCAN": 13, "PBEsol": 5}}, "with pure p spin": {"all_electron_a_in_HSE06_MHz": 26.2, "VASP's_error_percent": {"HSE06": 6, "r²SCAN": 67, "PBEsol": 22}}, "VASP's_error_in_b_in_HSE06_percent": 3}}, "⁶⁹Ga": {"I": "3/2", "γ/2π_MHz/T": 10.248, "Q_barn": 0.171, "natural_abundance_percent": 60.108, "tests_on_radicals": {"with s-like spin": {"all_electron_a_in_HSE06_MHz": 1783, "VASP's_error_percent": {"HSE06": -1, "r²SCAN": -3, "PBEsol": 0}}, "with pure p spin": {"all_electron_a_in_HSE06_MHz": -310, "VASP's_error_percent": {"HSE06": 22, "r²SCAN": 31, "PBEsol": 5}}, "VASP's_error_in_b_in_HSE06_percent": -2}}}, "about_the_shells": "No symmetry was imposed on the runs. The approximate point group has those of the crystal's operations that keep the nearby atoms within 0.07 Å (0.2 Å in a flexible network, if its bonds match), and the main spins and their couplings within 15%, in HSE06 or on a mesh if one was run. Spins and tensors are averaged over it, since the supercell and its k-point often have less symmetry than the defect. Where they split like nuclei by more than that, the group found is too low. A shell is the nuclei of one element that lie about as far from the defect's middle and whose principal values match within about 5% of the largest, by symmetry or by chance. Its values are their mean, and its place, neighbours and axis are those of one of them. Only the defect's own atoms, those with the most spin and the most strongly coupled are given, and none that lies nearly as close to the defect's image in the next cell. The values are for one frozen structure, whose spin can be gathered on fewer atoms than ESR finds. A real centre that hops or tunnels between like distortions shows their average, and one on another of the host's sites may differ.", "approximate_point_group": "C1", "shells": [{"nucleus": "⁷Li", "count": 1, "role": "the defect's own", "place_Å": "0.79 1.36 -0.11", "from_the_nearest_atom_with_the_most_spin_Å": 2.45, "neighbours": "3 N at 1.96 to 1.98 Å", "spin_on_each_atom": {"HSE06": 0.018, "DD-PBE0": 0.017, "r²SCAN": 0.014, "PBEsol": 0.015, "PBEsol on the mesh": 0.017}, "spin_in_its_sphere_in_HSE06": {"s": -0.001, "p": 0.001}, "isotropic_a_MHz": {"HSE06": -6.4, "DD-PBE0": -6.3, "PBEsol": -0.47, "PBEsol on the mesh": -0.64}, "axial_b_MHz": {"HSE06": 2.45, "DD-PBE0": 2.31, "r²SCAN": 2.11, "PBEsol": 1.49, "PBEsol on the mesh": 1.58}, "principal_values_in_HSE06_MHz": [-8.87, -8.84, -1.49], "axis_of_b_in_HSE06": "0.00 0.00 1.00", "quadrupole_coupling_eQVzz/h_MHz": {"HSE06": -0.4, "DD-PBE0": -0.39, "r²SCAN": -0.4, "PBEsol": -0.33, "PBEsol on the mesh": -0.34}, "η_in_HSE06": 0.06}, {"nucleus": "²⁷Al", "count": 1, "role": "the defect's own", "place_Å": "-0.79 -1.36 0.11", "from_the_nearest_atom_with_the_most_spin_Å": 3.87, "neighbours": "4 N at 1.83 to 1.92 Å", "spin_on_each_atom": {"HSE06": -0.001, "DD-PBE0": -0.001, "r²SCAN": -0.001, "PBEsol": 0.0, "PBEsol on the mesh": 0.0}, "isotropic_a_MHz": {"HSE06": -1.09, "DD-PBE0": -1.28, "r²SCAN": -1.8, "PBEsol": -2.1, "PBEsol on the mesh": -1.94}, "axial_b_MHz": {"HSE06": 0.31, "DD-PBE0": 0.29, "r²SCAN": 0.28, "PBEsol": 0.22, "PBEsol on the mesh": 0.23}, "principal_values_in_HSE06_MHz": [-1.42, -1.38, -0.48], "axis_of_b_in_HSE06": "0.41 0.77 0.50", "quadrupole_coupling_eQVzz/h_MHz": {"HSE06": -6.32, "DD-PBE0": -6.25, "r²SCAN": -6.02, "PBEsol": -5.98, "PBEsol on the mesh": -5.98}, "η_in_HSE06": 0.28}, {"nucleus": "¹⁴N", "count": 1, "role": "the one with the most spin in HSE06", "place_Å": "0.80 1.37 2.34", "neighbours": "3 Ga at 1.94 Å", "spin_on_each_atom": {"HSE06": 0.791, "DD-PBE0": 0.754, "r²SCAN": 0.712, "PBEsol": 0.538, "PBEsol on the mesh": 0.567}, "spin_in_its_sphere_in_HSE06": {"s": 0.021, "p": 0.519}, "isotropic_a_MHz": {"HSE06": 30.1, "DD-PBE0": 27.0, "r²SCAN": 50.6, "PBEsol": 17.6, "PBEsol on the mesh": 18.7}, "core's_part_of_a_in_HSE06_MHz": -37.1, "axial_b_MHz": {"HSE06": 36.6, "DD-PBE0": 35.2, "r²SCAN": 33.7, "PBEsol": 24.8, "PBEsol on the mesh": 26.1}, "principal_values_in_HSE06_MHz": [103, -6.53, -6.52], "axis_of_b_in_HSE06": "-0.01 0.00 1.00", "quadrupole_coupling_eQVzz/h_MHz": {"HSE06": 4.31, "DD-PBE0": 4.02, "r²SCAN": 3.6, "PBEsol": 2.07, "PBEsol on the mesh": 2.32}, "η_in_HSE06": 0.0}, {"nucleus": "⁶⁹Ga", "count": 1, "place_Å": "-0.84 0.42 2.71", "from_the_nearest_atom_with_the_most_spin_Å": 1.94, "neighbours": "4 N at 1.93 to 1.97 Å", "spin_on_each_atom": {"HSE06": -0.006, "DD-PBE0": -0.005, "r²SCAN": -0.007, "PBEsol": -0.002, "PBEsol on the mesh": -0.002}, "spin_in_its_sphere_in_HSE06": {"s": -0.005, "p": -0.011, "d": 0.008}, "isotropic_a_MHz": {"HSE06": -93.7, "DD-PBE0": -88.9, "r²SCAN": -92.2, "PBEsol": -68.0, "PBEsol on the mesh": -69.5}, "axial_b_MHz": {"HSE06": -0.39, "DD-PBE0": -0.57, "r²SCAN": -0.22, "PBEsol": -1.09, "PBEsol on the mesh": -1.18}, "principal_values_in_HSE06_MHz": [-94.5, -93.6, -93.1], "axis_of_b_in_HSE06": "-0.58 0.81 -0.02", "quadrupole_coupling_eQVzz/h_MHz": {"HSE06": 15.8, "DD-PBE0": 15.5, "r²SCAN": 15.0, "PBEsol": 14.0, "PBEsol on the mesh": 14.2}, "η_in_HSE06": 0.28}, {"nucleus": "⁶⁹Ga", "count": 1, "place_Å": "2.45 0.42 2.72", "from_the_nearest_atom_with_the_most_spin_Å": 1.94, "neighbours": "4 N at 1.93 to 1.96 Å", "spin_on_each_atom": {"HSE06": -0.006, "DD-PBE0": -0.005, "r²SCAN": -0.007, "PBEsol": -0.002, "PBEsol on the mesh": -0.002}, "spin_in_its_sphere_in_HSE06": {"s": -0.005, "p": -0.011, "d": 0.008}, "isotropic_a_MHz": {"HSE06": -93.3, "DD-PBE0": -88.6, "r²SCAN": -92.3, "PBEsol": -67.9, "PBEsol on the mesh": -68.9}, "axial_b_MHz": {"HSE06": 0.37, "DD-PBE0": 0.57, "r²SCAN": 0.9, "PBEsol": 1.58, "PBEsol on the mesh": 1.51}, "principal_values_in_HSE06_MHz": [-94.1, -93.3, -92.6], "quadrupole_coupling_eQVzz/h_MHz": {"HSE06": 15.6, "DD-PBE0": 15.3, "r²SCAN": 14.8, "PBEsol": 13.8, "PBEsol on the mesh": 13.9}, "η_in_HSE06": 0.32}, {"nucleus": "⁶⁹Ga", "count": 1, "place_Å": "0.80 3.28 2.72", "from_the_nearest_atom_with_the_most_spin_Å": 1.94, "neighbours": "4 N at 1.93 to 1.96 Å", "spin_on_each_atom": {"HSE06": -0.006, "DD-PBE0": -0.005, "r²SCAN": -0.007, "PBEsol": -0.002, "PBEsol on the mesh": -0.002}, "spin_in_its_sphere_in_HSE06": {"s": -0.005, "p": -0.011, "d": 0.008}, "isotropic_a_MHz": {"HSE06": -93.2, "DD-PBE0": -88.4, "r²SCAN": -91.9, "PBEsol": -67.9, "PBEsol on the mesh": -68.8}, "axial_b_MHz": {"HSE06": 0.37, "DD-PBE0": 0.58, "r²SCAN": 0.92, "PBEsol": 1.62, "PBEsol on the mesh": 1.53}, "principal_values_in_HSE06_MHz": [-93.9, -93.2, -92.5], "quadrupole_coupling_eQVzz/h_MHz": {"HSE06": 15.4, "DD-PBE0": 15.2, "r²SCAN": 14.6, "PBEsol": 13.7, "PBEsol on the mesh": 13.8}, "η_in_HSE06": 0.35}, {"nucleus": "¹⁴N", "count": 1, "place_Å": "2.40 0.45 4.68", "from_the_nearest_atom_with_the_most_spin_Å": 2.99, "neighbours": "4 Ga at 1.95 to 1.96 Å", "spin_on_each_atom": {"HSE06": 0.042, "DD-PBE0": 0.045, "r²SCAN": 0.047, "PBEsol": 0.049, "PBEsol on the mesh": 0.049}, "spin_in_its_sphere_in_HSE06": {"s": 0.002, "p": 0.032}, "isotropic_a_MHz": {"HSE06": 4.24, "DD-PBE0": 3.84, "r²SCAN": 4.86, "PBEsol": 3.12, "PBEsol on the mesh": 3.16}, "core's_part_of_a_in_HSE06_MHz": -2.32, "axial_b_MHz": {"HSE06": 2.43, "DD-PBE0": 2.56, "r²SCAN": 2.69, "PBEsol": 2.61, "PBEsol on the mesh": 2.59}, "principal_values_in_HSE06_MHz": [9.11, 1.82, 1.79], "axis_of_b_in_HSE06": "0.41 -0.24 0.88", "quadrupole_coupling_eQVzz/h_MHz": {"HSE06": 0.19, "DD-PBE0": 0.21, "r²SCAN": 0.22, "PBEsol": 0.23, "PBEsol on the mesh": 0.2}, "η_in_HSE06": 0.39}, {"nucleus": "¹⁴N", "count": 1, "place_Å": "0.80 3.22 4.68", "from_the_nearest_atom_with_the_most_spin_Å": 2.99, "neighbours": "4 Ga at 1.95 to 1.96 Å", "spin_on_each_atom": {"HSE06": 0.042, "DD-PBE0": 0.045, "r²SCAN": 0.048, "PBEsol": 0.05, "PBEsol on the mesh": 0.048}, "spin_in_its_sphere_in_HSE06": {"s": 0.002, "p": 0.032}, "isotropic_a_MHz": {"HSE06": 4.01, "DD-PBE0": 3.58, "r²SCAN": 4.57, "PBEsol": 2.74, "PBEsol on the mesh": 3.07}, "core's_part_of_a_in_HSE06_MHz": -2.33, "axial_b_MHz": {"HSE06": 2.45, "DD-PBE0": 2.58, "r²SCAN": 2.72, "PBEsol": 2.68, "PBEsol on the mesh": 2.55}, "principal_values_in_HSE06_MHz": [8.9, 1.58, 1.55], "axis_of_b_in_HSE06": "-0.01 0.48 0.88", "quadrupole_coupling_eQVzz/h_MHz": {"HSE06": 0.2, "DD-PBE0": 0.21, "r²SCAN": 0.22, "PBEsol": 0.22, "PBEsol on the mesh": 0.2}, "η_in_HSE06": 0.27}], "agreement_between_methods": {"about": "Each is against HSE06. The overlap is 1 − Σ|s − s′|/Σ(|s| + |s′|) over all atoms, and is 1 where their spins are the same. The counts and the mean are over the shells above that have a principal value of 5 MHz or more in HSE06, and the mean is of the changes' sizes, in the principal value whose axis lies nearest to that of HSE06's largest.", "DD-PBE0": {"overlap_of_the_atoms'_spins": 0.96, "shells_with_the_same_sign_of_a": "7 of 7", "same_strongest_shell": true, "mean_change_in_the_largest_principal_value_percent": 4}, "r²SCAN": {"overlap_of_the_atoms'_spins": 0.92, "shells_with_the_same_sign_of_a": "6 of 6", "same_strongest_shell": true, "mean_change_in_the_largest_principal_value_percent": 7}, "PBEsol": {"overlap_of_the_atoms'_spins": 0.76, "shells_with_the_same_sign_of_a": "7 of 7", "same_strongest_shell": false, "mean_change_in_the_largest_principal_value_percent": 29}}, "host_crystal": {"space_group": "P6_3mc", "primitive_cell_Å": ["3.1839 0.0000 0.0000", "-1.5920 2.7574 0.0000", "0.0000 0.0000 5.1846"], "supercell_matrix": [[3, -1, 1], [-2, -3, 2], [1, -2, -2]], "nearest_image_Å": 12.6}, "run_times": ["a rough start in PBEsol or PBEsol+U, an HSE06 relaxation, and the couplings in HSE06 and then in the three other methods, and in PBEsol on a mesh, in VASP (156 atoms): 5,226 s on 32 vCPUs (Intel Xeon)."]}